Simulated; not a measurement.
{"formula": "Cu2SiSe3", "space_group": "Cc", "property": "self-trapping of a carrier as a small polaron", "of": {"carrier": "hole"}, "method": {"name": "r²SCAN supercell at one k-point, searched from several distortions in PBEsol, with the carrier's self-interaction avoided by taking its energy from an orbital of the distorted, neutral cell and its forces from a run with a twentieth of it", "program": "VASP 6.6.1, with our DFT code for the permittivities", "known_error": "In 34 cases in oxides and halides, of which only three were free holes, it agreed with measurement on whether a carrier traps itself."}, "notes": ["A starting distortion around a single atom was calculated for Cu and Se, and for no other element. A lower state may have been missed, since the starting structures covered two of the three sites of Se.", "Only a few of the crystal's bonds and sites were distorted, so a trap elsewhere isn't ruled out.", "The remaining notes are on the crystal's structure and ground state.", "r²SCAN puts Cu's and Ag's filled d levels too high, so such a compound's gap is typically 0.6 to 1.1 eV too narrow, and can close."], "values": {"trapping_energy_eV": 0.0}, "structure": {"cell": {"a": 6.676, "b": 11.727, "c": 6.681, "beta": 108.48}, "sites": [["Cu", "4a", 0, 0.0867, 0], ["Cu", "4a", 0.0088, 0.2548, 0.5013], ["Si", "4a", 0.0262, 0.4151, 0.0227], ["Se", "4a", 0.3828, 0.4152, 0.1217], ["Se", "4a", 0.3876, 0.0786, 0.143], ["Se", "4a", 0.3875, 0.2418, 0.6251]], "relaxed_in": "r²SCAN", "starting_structure": "a calculated one from the Materials Project"}, "ground_state": {"method": "r²SCAN", "program": "our DFT code", "energy_above_hull_meV_per_atom": 19, "magnetic_order": "none"}, "notes_on_the_results": {"notes": ["The supercell has 48 atoms, and its images lie 10.2 Å apart. In that cell, at one mean-value k-point, away from Γ, VASP relaxed eight starting distortions with PBEsol, in which none bound the hole, and then the likeliest of them with r²SCAN. In r²SCAN, at that k-point, the undistorted cell's highest filled orbital is 61% on Cu and 38% on Se, counting only what lies within spheres about the atoms.", "No self-trapped hole was found. From the likeliest starting structure it spread too far to count as localised in both functionals, even when the forces that it exerts on the atoms were artificially increased. So the trapping energy is given as 0. A large polaron, wider than the cell, isn't ruled out."]}, "run_times": {"this_property": ["Our DFT code, r²SCAN single point (12 atoms, 36 k-points): 16 s on 4 vCPUs (AMD EPYC).", "Our DFT code, r²SCAN DFPT Γ-point phonons, permittivity and Born charges with their ground state (12 atoms, 180 k-points, 180-point k-mesh for the density and further k-points of its own for the field's response): 3.1 min on 16 vCPUs (AMD EPYC)."]}}